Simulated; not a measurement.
{"material": "amorphous Zn₆₀In₃₀W₁₀ oxide", "nominal_atomic_percent": {"In": 12.77, "O": 57.45, "W": 4.26, "Zn": 25.53}, "how_its_cells_were_made": "The learned potential PET-MAD-S 1.6 cooled 6 melts of about 99 atoms (starting temperature 3000 to 3500 K) at 66 to 76 K/ps, with its pressure corrected to DFT's, to 45% of their starting temperature, and then to 300 K in a few ps. VASP, in r²SCAN+rVV10 without spin, then relaxed each glass's atoms and volume at 0 K. Springs kept the hot anions from pairing. So fast a quench leaves more disorder than a real glass has, and the composition may really crystallise or unmix.", "cell": "Number 5 of 6. One cell's values scatter about the glass's.", "atoms_in_the_cell": {"In": 14, "O": 59, "W": 4, "Zn": 26}, "structure": {"method": "A learned potential's quench, last relaxed in r²SCAN+rVV10 by our DFT code.", "cubic_cell_side_angstrom": 10.898, "positions_angstrom": {"In": [[9.95, 6.83, 10.69], [5.94, 9.88, 2.16], [5.05, 10.28, 9.78], [0.35, 7.59, 7.39], [10.31, 10.83, 8.21], [3.81, 2.25, 5.61], [9.17, 4.39, 1.21], [2.48, 10.56, 7.26], [3.7, 2.01, 1.75], [8.06, 8.86, 5.74], [5.42, 7.14, 4.54], [9.07, 7.41, 3.05], [9.67, 3.47, 8.89], [6.02, 3.71, 3.79]], "O": [[6.54, 2.67, 10.17], [4.42, 0.3, 2.63], [4.17, 4.21, 8.85], [9.2, 1.78, 7.81], [9.03, 4.63, 5.63], [7.42, 0.9, 2.68], [3.17, 4.21, 6.31], [2.39, 6.48, 3.21], [2.51, 6.36, 8.27], [5.79, 5.77, 10.7], [9.64, 9.04, 7.22], [2.82, 6.74, 0.3], [5.8, 2.85, 1.77], [7.67, 7.06, 4.65], [1.64, 8.85, 6.32], [9.57, 9.28, 4.27], [6.11, 5.14, 5.54], [7.51, 4.22, 7.8], [8.19, 6.89, 7.29], [0.39, 3.53, 7.55], [3.16, 4.01, 1.1], [3.77, 0.09, 5.56], [5.86, 8.75, 5.89], [0.27, 2.63, 10.14], [4.59, 8.52, 3.19], [7.82, 9.04, 2.13], [6.68, 0.16, 0.29], [9.28, 2.09, 4.7], [0.36, 7.83, 9.39], [7.54, 10.88, 6.11], [10.11, 10.62, 1.36], [3.79, 3.13, 3.68], [4.01, 1.12, 10.51], [5.18, 8.81, 0.46], [5.92, 2.26, 5.28], [6.3, 8.86, 8.79], [1.72, 1.55, 1.26], [8.24, 6.2, 1.52], [2.25, 9.36, 0.6], [3.79, 6.76, 5.91], [8.64, 10.58, 9.39], [10.14, 5.48, 3.43], [1.29, 0.22, 9.03], [3.53, 9.21, 8.6], [8.74, 2.33, 0.63], [10.65, 7.75, 1.63], [10.55, 3.05, 2.29], [5.44, 6.29, 7.89], [5.27, 5.57, 3.04], [1.59, 9.4, 3.63], [3.06, 1.77, 7.57], [8.77, 4.9, 10.05], [0.59, 3.42, 4.82], [5.64, 0.73, 8.14], [0.52, 0.42, 6.38], [0.19, 5.2, 0.61], [8.07, 3.8, 3.13], [0.61, 6.39, 5.8], [8.31, 7.98, 10.33]], "W": [[7.67, 5.4, 6.44], [7.02, 1.84, 0.85], [3.83, 5.55, 7.43], [9.94, 3.73, 3.88]], "Zn": [[10.5, 2.11, 6.23], [2.21, 0.24, 10.77], [1.5, 2.27, 8.6], [3.3, 4.87, 2.96], [8.64, 9.73, 0.31], [6.4, 5.89, 1.61], [5.58, 10.74, 6.27], [0.38, 9.88, 5.07], [6.35, 7.61, 10.32], [1.27, 6.44, 1.7], [0.76, 9.44, 1.86], [3.6, 8.1, 1.5], [3.36, 10.1, 3.81], [1.18, 4.66, 6.19], [6.77, 4.6, 9.56], [7.53, 1.34, 4.71], [3.87, 5.22, 10.63], [8.93, 10.55, 2.92], [8.21, 8.73, 8.56], [7.53, 0.85, 8.09], [4.54, 2.24, 8.93], [10.69, 1.46, 0.89], [4.94, 8.23, 7.54], [2.27, 8.13, 9.89], [1.35, 3.58, 0.58], [2.02, 7.45, 4.83]]}}, "density": {"method": "The volume that VASP's r²SCAN+rVV10 gave after the learned potential's quench.", "known_error": "It was 4% from the measured density (root mean square) in 45 oxide glasses and dense films.", "g_per_cm3": 6.4}, "thermal_conductivity": {"method": "Calculated by the harmonic theory of Allen and Feldman, in r²SCAN+rVV10 without spin, by our plane-wave PAW DFT code. That relaxed the cell's atoms again at its volume, to 0.003 eV/Å, and found its force constants by perturbation theory, at 500 eV and Γ. They were interpolated to 4×4×4 wavevectors, with the long-ranged forces of the Born charges. A mode's diffusivity sums its couplings to the others by the heat flux, and we gave that sum's delta function a Gaussian's standard deviation of 0.93 meV, which is four spacings of the lower half of the modes. The modes have Bose–Einstein statistics, and the structure is frozen at every temperature. Anharmonicity, the long free paths of sound waves, any electrons' heat and a film's interfaces are left out.", "known_error": "It usually reads low, and it failed its check on films. For about 55 bulk oxide glasses at room temperature, it gave a median 0.8 of the measured value, and 0.65 to 1.1 for eight in ten. About a quarter of those were measured as diffusivities, which we multiplied by our own heat capacities. For 19 oxide and nitride films the median was 0.8 too, but that range was 0.5 to 1.6, and it predicted the changes between one laboratory's films no better than assuming none. In–Zn and In–Ga–Zn oxides read 0.45 to 0.75, and no oxide of Hf or Zr could be checked. Other temperatures are nearly unchecked, and the cold values can be much lower still, as Si₃N₄'s was at 100 K.", "at_300_k_w_per_m_k": 0.739, "along_x_y_and_z_at_300_k_w_per_m_k": [0.702, 0.768, 0.747], "by_temperature_w_per_m_k": {"100 K": 0.435, "150 K": 0.56, "200 K": 0.644, "250 K": 0.7, "300 K": 0.739, "400 K": 0.785, "500 K": 0.809, "600 K": 0.824}}, "dielectric_response": {"method": "Perturbation theory in r²SCAN+rVV10 by our DFT code, on a shifted 2×2×2 mesh, with the ions' part from the harmonic modes at Γ. One soft mode can dominate that part in a cell.", "known_error": "These weren't themselves checked against measurements. In 356 oxide cells both constants were a median 2% above those of a method in VASP, whose static constant erred by about 25% against measured oxides. That one was 1.6 to 1.8 times too high for five of nine films with much La or Zr, and only 0.4 to 0.6 of the four highest measured constants, those of Nb₂O₅, SrTa₂O₆, LaLuO₃ and a bismuth borate.", "electronic_dielectric_constant": 4.4, "static_dielectric_constant": 16.1, "mean_born_charges_e": {"In": 3.23, "O": -2.11, "W": 5.71, "Zn": 2.17}}, "run_times": ["r²SCAN+rVV10 relaxation, perturbation theory with a field and Allen–Feldman sums in our DFT code (103 atoms): 777 s on 16 vCPUs (AMD EPYC)."]}